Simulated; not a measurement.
{"formula": "SrNiBN", "space_group": "P4/nmm", "property": "plasma frequency and Fermi velocity", "method": {"name": "r²SCAN", "program": "The DFT code and BoltzTraP2 26.3.1", "known_error": "In our tests on 28 metals, its plasma frequencies missed the measured ones by 13% in the median and were mostly too high, most of all in the magnets Fe and FeSn, at 1.7 and 2.6 times the measured."}, "notes": ["BoltzTraP2 interpolated the bands from 1176 irreducible k-points. The sums over the Fermi surface are at 300 K, without spin–orbit coupling. The plasma frequency is Drude's, unscreened. All electrons are taken to have one mean free path λ, which isn't calculated. Correlations that make electrons heavier are left out."], "caution": "Some of these results are doubtful; see the notes after them.", "values": {"plasma_frequency_eV": 0.98, "rms_fermi_velocity_1e5_m_per_s": 2.55, "resistivity_times_mean_free_path_1e-16_ohm_m2": 143, "lowest_plasma_frequency_eV": 0.64, "highest_plasma_frequency_eV": 1.11, "resistivity_times_mean_free_path_along_best_axis_1e-16_ohm_m2": 117, "resistivity_times_mean_free_path_along_worst_axis_1e-16_ohm_m2": 255}, "structure": {"origin_choice": 2, "cell": {"a": 3.699, "c": 7.689}, "sites": [["Sr", "2c", 0.25, 0.25, 0.3312], ["Ni", "2a", 0.75, 0.25, 0], ["B", "2c", 0.25, 0.25, 0.8602], ["N", "2c", 0.25, 0.25, 0.6798]], "relaxed_in": "r²SCAN", "starting_structure": "a calculated one from the Open Quantum Materials Database"}, "ground_state": {"method": "r²SCAN", "program": "dft", "energy_above_hull_meV_per_atom": 29, "magnetic_order": "none"}, "notes_on_the_results": {"notes": ["The plasma frequency is 1.11 eV in the ab plane and 0.64 along c, with a root mean square of 0.98. On their own k-mesh, these sums have 0.075 states per eV and atom at the Fermi level.", "The resistivity times λ is 117 × 10⁻¹⁶ Ω m² in the ab plane and 255 along c, with a harmonic mean of 143.", "In this method it has few carriers, whose number rests on a slight overlap of the bands, so these figures are only rough.", "The remaining notes are on the crystal's structure and ground state.", "The ground state's bands, in r²SCAN, touch or overlap only slightly, and that functional can close a real gap."]}, "run_times": {"this_property": ["r²SCAN single point with band energies, 2 runs (8 atoms, 432 k-points): 13 s (bands at 75 k-points) and 19 s (bands at 192 k-points) on 4 vCPUs (AMD EPYC).", "r²SCAN single point with band energies, 5 runs (8 atoms, 432 k-points): from 4 s (bands at 320 k-points) to 16 s (bands at 1,176 k-points) on 16 vCPUs (AMD EPYC), summing to 46 s.", "BoltzTraP2, band interpolation and Boltzmann transport, 4 runs (8 atoms, 3 bands): from 3 s (75 irreducible k-points) to 12 s (1,176 irreducible k-points) on 4 vCPUs (AMD EPYC), summing to 22 s.", "Together these used 16 vCPU-minutes."]}}